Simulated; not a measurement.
{"formula": "SrAg2SiSe4", "space_group": "I222", "property": "large polarons", "method": {"name": "r²SCAN+rVV10, by Fröhlich's model and Feynman's solution of it, from the band masses, the Born charges and the vibrations at Γ, with the response to a field in r²SCAN", "program": "dft", "known_error": "In our tests on six simple semiconductors and halides, the electrons' coupling lay within 20% of the value that follows from measurements in five (listed by Devreese, arXiv:cond-mat/0004497) and was half of it in CuCl (whose measured phonon we took from memory), and holes, edges of d or f bands and compounds of Pb, Bi or Po weren't tested."}, "notes": ["Spin–orbit coupling is left out. Where an edge is made of the levels of Se, other than s levels, it can change that carrier's mass severalfold, and the other values change with the mass.", "Masses are in electron masses, at the polar phonons' energy from each band edge, and α is the Fröhlich coupling. The model leaves out short-range forces, which can trap a carrier whatever its α.", "Here k is in the reciprocal vectors of the cell that is given.", "The remaining notes are on the crystal's structure and ground state.", "r²SCAN+rVV10 puts Cu's and Ag's filled d levels too high, so such a compound's gap is typically 0.6 to 1.1 eV too narrow, and can close."], "caution": "Some of these results are doubtful; see the notes after them.", "values": {"electron_frohlich_coupling": 0.925, "electron_polaron_binding_meV": 17, "electron_polaron_mass_m_e": 0.25, "hole_frohlich_coupling": 1.16, "hole_polaron_binding_meV": 21, "hole_polaron_mass_m_e": 0.42, "mean_longitudinal_polar_phonon_meV": 18}, "structure": {"cell": {"a": 7.057, "b": 7.105, "c": 7.842}, "sites": [["Ag", "4i", 0, 0, 0.3091], ["Sr", "2b", 0.5, 0, 0], ["Si", "2d", 0, 0.5, 0], ["Se", "8k", 0.1868, 0.3097, 0.1624]], "relaxed_in": "r²SCAN+rVV10", "starting_structure": "a calculated one, made by putting other elements into a structure from the Materials Project or the Crystallography Open Database and relaxing it with the learned potential PET-OMat"}, "ground_state": {"method": "r²SCAN+rVV10", "program": "dft", "energy_above_hull_meV_per_atom": 0, "magnetic_order": "none"}, "notes_on_the_results": {"notes": ["ε∞ is 6.83 and ε₀ is 12.7, and 1/ε∞ − 1/ε₀, as a mean over directions, is 0.0680. The longitudinal polar modes that screen most lie between 11 and 52 meV. One mean stands for them only roughly.", "Electrons, at Γ: the conductivity mass is 0.21, and α uses ⟨√m⟩² = 0.22. Summed over the polar modes, α is 0.92, and with a mean phonon of 18 meV the length √(ħ/2mω) is 30.7 Å. The polaron is bound by 17.0 meV, and its mass is 0.25.", "Holes, at the zone-boundary point k = (0, 0, 1): the conductivity mass is 0.34, and α uses ⟨√m⟩² = 0.35. Summed over the polar modes, α is 1.16, and with a mean phonon of 18 meV the length √(ħ/2mω) is 24.5 Å. The polaron is bound by 21.3 meV, and its mass is 0.42.", "With so narrow a calculated gap, ε∞ and a light band's mass can be far off, and the polarons' values with them."]}, "run_times": {"this_property": ["r²SCAN+rVV10 finite-difference Γ-point phonons with their ground state (8 atoms, 108 k-points): 57 s on 16 vCPUs (AMD EPYC).", "r²SCAN DFPT permittivity and Born charges with their ground state (8 atoms, 108 k-points, 500-point k-mesh for the density and further k-points of its own for the field's response): 49 s on 16 vCPUs (AMD EPYC).", "r²SCAN+rVV10 single point with band energies, 2 runs (8 atoms, 108 k-points, bands at 56 k-points): 19 to 20 s each on 4 vCPUs (AMD EPYC).", "Together these used 31 vCPU-minutes."]}}